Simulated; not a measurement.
{"formula": "CuN3", "space_group": "I4_1/amd", "property": "relaxed structure and ground state", "method": {"name": "PBEsol", "program": "VASP 6.6.1", "in_general": "The crystal is relaxed with density functional theory in VASP, a plane-wave PAW code, using PBEsol, a GGA functional, with spin. DFT starts from a learned potential's guess (PET-MAD or PET-OMat) where that lies near the starting structure, and from the starting structure too where the guess goes far. A few collinear magnetic orders are tried wherever a moment survives, and the relaxation keeps the starting symmetry unless such an order lowers it. All this is at 0 K, for perfectly ordered crystals, without zero-point energy, spin–orbit coupling, a Hubbard U or long-range dispersion forces. VASP gives the energies, forces and stresses, and our own optimiser moves the atoms and the cell, with the stress corrected for the finite cutoff."}, "values": {"volume_Å3_per_atom": 12.69, "density_g_per_cm3": 3.45, "formation_energy_eV_per_atom": 0.523, "band_gap_eV": 1.14, "least_direct_gap_eV": 1.14, "magnetic_order": "none"}, "structure": {"origin_choice": 2, "cell": {"a": 8.399, "c": 5.756}, "sites": [["Cu", "8c", 0, 0, 0], ["N", "8d", 0, 0, 0.5], ["N", "16h", 0, 0.0545, 0.6891]], "relaxed_in": "PBEsol", "starting_structure": "a measured one from the Crystallography Open Database", "before_relaxation": {"space_group": "I4_1/a", "origin_choice": 2, "cell": {"a": 8.653, "c": 5.594}, "sites": [["Cu", "8c", 0, 0, 0], ["N", "8d", 0, 0, 0.5], ["N", "16f", 0.077, 0.077, 0.375]]}}, "measured": ["The calculation began from the structure of COD 2310148 (Wilsdorf, Acta Crystallographica, 1948, doi:10.1107/S0365110X48000314)."], "notes_on_the_results": {"notes": ["Relaxed CuN₃: space group I4_1/amd, 16 atoms in the primitive cell, 12.69 Å³ per atom, 3.45 g/cm³", "The crystal began in space group I4_1/a with 16 atoms in the primitive cell, and ended within 0.03 Å of this higher symmetry.", "Neighbours: Cu has 2 N at 1.85 Å (180° apart) [4 more N at 2.69 Å]. N1 has 2 N at 1.18 Å (180° apart). N2 has 1 N at 1.18 Å and 1 Cu at 1.85 Å (N–N–Cu 143°). The shortest Cu–Cu distance is 3.30 Å.", "The strongest bonds, judged by their lengths, form chains, and the shortest contact between those is Cu–N at 2.69 Å.", "DFT ends in this structure both from the starting structure and from a learned potential's guess.", "Formation energy: 0.523 eV per atom, from fcc Cu (space group Fm-3m) and N₂ molecules.", "Magnetism: no moments survive from a start with parallel spins.", "Band gap (PBEsol): 1.14 eV, direct, at Γ."]}, "run_times": {"this_calculation": ["The learned potential PET-MAD, first guess at the structure, which DFT may not use (16 atoms): 13 s on 4 vCPUs (Intel Xeon).", "VASP, PBEsol single point, 2 runs (16 atoms, 32 k-points, spin-polarised, light settings): 39 s to 4.0 min each on 32 vCPUs (AMD EPYC).", "The learned potential PET-OMat, finite-difference Hessian to precondition DFT's relaxation, 4 runs (16 atoms): 8 to 11 s each on 4 vCPUs (AMD EPYC), summing to 38 s.", "VASP, PBEsol relaxation, 3 runs (16 atoms): from 37 s (3×3×3 k-mesh, 4 steps) to 3.0 min (32 k-points, 10 steps) on 32 vCPUs (Intel Xeon), summing to 4.8 min.", "VASP, PBEsol relaxation, unconverged (16 atoms, 3×3×3 k-mesh, 26 steps): 6.5 min on 32 vCPUs (AMD EPYC).", "VASP, PBEsol single point with band energies (16 atoms, 45 k-points, bands at 39 k-points): 32 s on 32 vCPUs (Intel Xeon).", "Together these used 8.9 vCPU-hours."]}}